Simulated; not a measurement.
{"formula": "LiSr2InGe2", "space_group": "Pnma", "property": "optical response and colour of a metal", "method": {"name": "r²SCAN", "program": "dft", "known_error": "In our tests on 21 metals, its reflectance near 633 nm missed the measured one by 4 percentage points in the median, but by 19 to 28 in copper, TiN and AuAl₂, and in an earlier test by 38 in VN."}, "notes": ["The spectrum is that of independent particles, without local fields or spin–orbit coupling. The free electrons' damping isn't calculated, but taken as 0.1 eV. The transitions between bands are smeared by 0.1 eV, and their lifetimes, which would smooth peaks and dips, are left out.", "A reflectance is a flat surface's at normal incidence, and the colour is that of its mirror reflection in daylight. They and ε are means over polarisations. The film is free-standing and has that mean ε, and the sunlight is AM1.5G. The sphere is far smaller than the wavelength, and a value for a range is a mean over photon energy."], "caution": "Some of these results are doubtful; see the notes after them.", "structure": {"cell": {"a": 7.513, "b": 4.618, "c": 17.476}, "sites": [["Li", "4c", 0.0159, 0.25, 0.0669], ["Sr", "4c", 0.1561, 0.25, 0.5606], ["Sr", "4c", 0.4983, 0.25, 0.7218], ["In", "4c", 0.1688, 0.25, 0.3459], ["Ge", "4c", 0.2232, 0.25, 0.9335], ["Ge", "4c", 0.2892, 0.25, 0.1863]], "relaxed_in": "r²SCAN", "starting_structure": "a measured one from the Crystallography Open Database"}, "values": {"unscreened_plasma_energy_of_free_electrons_eV": null, "polarisation_of_plasmon_and_onset": "none, as they are those of the mean ε", "lowest_plasmon_eV": null, "interband_onset_eV": null, "reflectance_percent": {"450 nm": 56, "550 nm": 52, "633 nm": 52, "650 nm": 52}, "permittivity_at_633_nm": {"ε1": 16, "ε2": 25}, "interband_ε2": {"0.5 eV": 2.4, "0.75 eV": 3.8, "1 eV": 5.3, "1.25 eV": 9.8, "1.5 eV": 15, "2 eV": 25, "3 eV": 17, "5 eV": 4.6}, "colour_CIELAB": {"L*": 78, "a*": 0, "b*": -2, "C*": 2}, "sunlight_absorbed_by_an_opaque_piece_percent": 50, "daylight_through_a_10_nm_film_percent": 17, "width_of_hyperbolic_range_eV": 0.0, "absorption_of_a_small_sphere_in_water_um2_per_um3": {"400 to 700 nm": 10, "700 to 1350 nm": 1.8}, "mean_interband_ε2_from_800_to_2500_nm": 7.2}, "ground_state": {"method": "r²SCAN", "program": "dft", "energy_above_hull_meV_per_atom": 0, "magnetic_order": "none"}, "notes_on_the_results": {"notes": ["In this method it is a semimetal, whose few free carriers depend on how the Fermi level is smeared. Their plasma energy comes out about 0.3 eV (0.2 along a, 0.5 along b and 0.2 along c), which is too rough to count as a value, and the plasmon gets none either.", "Up to 8 eV, the mean ε₂ of the transitions between bands has a local peak of 25 at 2.4 eV. It is already over 1 at 0.3 eV, the lowest energy that is looked at, so no onset is given.", "At 633 nm, depending on the polarisation, it reflects 53% along a, 54% along b and 51% along c, a contrast of 3 points.", "The absorption of a small sphere of it in water has no strong, clear peak between 0.5 and 5 eV, but rises to 116 μm² per μm³ by 5 eV. The sphere's plasmon needs ε₁ near −3.5 and a small ε₂.", "From 2.60 eV to 2.74 eV, ε₁ is negative for one polarisation and positive for another. But to count as hyperbolic it has to be larger in size than ε₂ in both, and no such range is 0.05 eV wide. Within that stretch it comes nearest at 2.70 eV, where ε is 0.54 + 25i along a, −0.87 + 20i along b and 1.1 + 22i along c.", "The remaining notes are on the crystal's structure and ground state.", "The ground state's bands, in r²SCAN, touch or overlap only slightly, and that functional can close a real gap."]}, "run_times": {"this_property": ["r²SCAN single point with independent-particle optics (24 atoms, 112 k-points, 56-point k-mesh for the optics, 335 bands, k·p interpolation between the k-points): 1.8 min on 16 vCPUs (AMD EPYC)."]}}